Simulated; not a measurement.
{"formula": "Cu2NbSe4", "space_group": "P-42m", "property": "electric field gradients and quadrupole couplings", "method": {"name": "r²SCAN+rVV10", "program": "dft", "known_error": "In our tests on 74 crystals, none a known magnet or with a U, 83 quadrupole couplings lay typically 10% from the measured ones, but small ones can be far off, and in four salts with nearly degenerate d orbitals Fe's Mössbauer splittings were mostly 1.6 to 3 times too large."}, "notes": ["The gradients are for atoms at rest. Vzz is the tensor's principal value of largest size. A coupling is the size of eQVzz/h, for the isotope's tabulated quadrupole moment Q (Stone, IAEA, INDC(NDS)-0833, 2021).", "The gradients are those of the magnetic state, whose order, uneven filling of the orbitals or slight distortion can give a site a gradient or an asymmetry that the structure's symmetry forbids. Where it makes a site's atoms differ, the largest is given. An NQR line leaves out the hyperfine field of that order, which would split it."], "caution": "Some of these results are doubtful; see the notes after them.", "structure": {"cell": {"a": 5.704, "c": 5.141}, "sites": [["Cu", "2e", 0.5, 0, 0], ["Nb", "1a", 0, 0, 0], ["Se", "4n", 0.253, 0.253, 0.2557]], "relaxed_in": "r²SCAN+rVV10", "starting_structure": "a calculated one from the Alexandria database"}, "values": {"sites": {"Cu": {"Vzz_1e21_V_per_m2": 1.21, "asymmetry": 0.05, "Vzz_axis": "at right angles to c", "isotope": "63Cu", "quadrupole_coupling_size_MHz": 6.45, "highest_NQR_line_MHz": 3.23}, "Nb": {"Vzz_1e21_V_per_m2": 6.14, "asymmetry": 0.0, "isotope": "93Nb", "quadrupole_coupling_size_MHz": 47.5, "highest_NQR_line_MHz": 7.92}, "Se": {"Vzz_1e21_V_per_m2": -11.7, "asymmetry": 0.17}}}, "ground_state": {"method": "r²SCAN+rVV10", "program": "dft", "energy_above_hull_meV_per_atom": 99, "magnetic_order": "ferromagnetic", "kind_of_order_is_decided_in_this_method": false}, "notes_on_the_results": {"notes": ["Among the atoms of Cu, Vzz lies along 2 different directions.", "By Löwdin's projections, Cu's d orbitals hold 9.67 electrons, and dxy + dx²−y² − (dxz + dyz)/2 − dz² is +0.04, with z along the axis of Vzz. These counts move charge from anions to cations, so they compare only between sites with like neighbours, and to about 0.03 electron. A positive imbalance makes Vzz more positive, but uneven p orbitals, which aren't counted, often outweigh it.", "At Nb and Se, a coarser mesh of k-points may change the gradient by up to a quarter, or by 0.04 × 10²¹ V/m² where it is small.", "The remaining notes are on the crystal's structure and ground state.", "The magnetic order is undecided, since a rougher run with opposed spins, which are slight within the atomic spheres, ended near or below parallel spins and wasn't followed up. DFT often gives a metal weak moments that the real one lacks, so this one's may not be real."]}, "run_times": {"this_property": ["r²SCAN+rVV10 single point with electric field gradients, 2 runs (7 atoms, spin-polarised): 34 s (1,134 k-points) and 2.5 min (2,200 k-points) on 16 vCPUs.", "r²SCAN+rVV10 single point (7 atoms, 504 k-points, spin-polarised): 64 s on 16 vCPUs (Intel Xeon).", "Together these used 66 vCPU-minutes."]}}